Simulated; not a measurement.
{"formula": "K2LiMnAs2", "space_group": "Ibam", "property": "relaxed structure and formation energy", "method": {"name": "r²SCAN+rVV10", "program": "dft"}, "notes": ["A learned potential took the relaxation's first steps, and DFT finished it. No distortion of lower symmetry was looked for, except any that an order of spins or orbitals brings, so the crystal may be unstable against one.", "The hull is built from a list of measured and predicted phases of these elements, in the same method. Most of those were relaxed by a learned potential and then loosely by DFT, which in a few left the potential's cell as it was.", "In our tests the cohesive energies of 22 transition metals missed by 0.4 eV per atom on average, and a compound carries its elements' errors in proportion.", "The states at the Fermi level are averaged over about 0.1 eV.", "Our list of phases has no other structure of this formula, so none was compared.", "r²SCAN+rVV10 can give a metal moments that are too large, or that the real one lacks, and can choose the wrong order."], "values": {"formation_energy_eV_per_atom": -0.668, "energy_above_hull_meV_per_atom": 14, "cohesive_energy_eV_per_atom": 2.84, "band_gap_eV": 0.0, "states_at_fermi_level_per_eV_per_atom": 0.21, "unenhanced_sommerfeld_coefficient_mJ_per_K2_per_mol_of_atoms": 0.49, "density_g_per_cm3": 3.25, "volume_Å3_per_atom": 24.69, "magnetic_order": "ferromagnetic", "kind_of_order_is_decided_in_this_method": true, "net_moment_μB_per_formula_unit": 4.0, "dimensions_of_bonding": 3, "is_polar": false, "nearest_neighbours_Å": {"Mn–As": 2.52, "Li–As": 2.68, "K–Li": 3.34}, "neighbours": {"K": "2 Li at 3.34 Å, 6 As at 3.41 to 3.87 Å, 2 Mn at 3.46 Å and 4 K at 3.89 Å", "Li": "4 As at 2.68 Å, 2 Li at 3.17 Å, 2 Mn at 3.18 Å and 4 K at 3.34 Å [LiAs₄ tetrahedron, angles 100 to 122°]", "Mn": "4 As at 2.52 Å, 2 Mn at 3.17 Å, 2 Li at 3.18 Å and 4 K at 3.46 Å [MnAs₄ tetrahedron, angles 102 to 117°]", "As": "2 Mn at 2.52 Å, 2 Li at 2.68 Å and 5 K (3 at 3.41, 1 at 3.43 and 1 at 3.48 Å)"}, "lowest_mixture_of_other_formulas": [{"formula": "KMnAs", "space_group": "P4/nmm", "share_of_atoms": 0.5, "formation_energy_eV_per_atom": -0.685, "structure_is_from": "the Materials Project"}, {"formula": "K5As4", "space_group": "C2/m", "share_of_atoms": 0.214, "formation_energy_eV_per_atom": -0.586, "structure_is_from": "the Materials Project"}, {"formula": "KLi2As", "space_group": "Pmmn", "share_of_atoms": 0.191, "formation_energy_eV_per_atom": -0.713, "structure_is_from": "the Materials Project"}, {"formula": "Li3As", "space_group": "P6_3/mmc", "share_of_atoms": 0.095, "formation_energy_eV_per_atom": -0.815, "structure_is_from": "the Materials Project"}], "energy_above_that_mixture_meV_per_atom": 14}, "structure": {"cell": {"a": 6.367, "b": 14.687, "c": 6.335}, "sites": [["K", "8j", 0.2304, 0.1738, 0], ["Li", "4a", 0, 0, 0.25], ["Mn", "4b", 0.5, 0, 0.25], ["As", "8j", 0.2289, 0.4109, 0]], "relaxed_in": "r²SCAN+rVV10", "before_relaxation": {"source": "a calculated one from the Alexandria database", "space_group": "Ibam", "cell": {"a": 6.413, "b": 15.004, "c": 6.371}, "sites": [["K", "8j", 0.2309, 0.1724, 0], ["Li", "4a", 0, 0, 0.25], ["Mn", "4b", 0.5, 0, 0.25], ["As", "8j", 0.2257, 0.4131, 0]]}}, "notes_on_the_results": {"notes": ["Through its 4 As, Li shares edges with 2 Li and 2 Mn, and corners with 4 Mn. Through its 4 As, Mn shares edges with 2 Li and 2 Mn, and corners with 4 Li. That count leaves out K.", "The formation energy is relative to bcc K, bcc Li, antiferromagnetic δ-Mn (lower in r²SCAN+rVV10 than its usual form) and grey As.", "The relaxed crystal is itself among the listed phases, one from Alexandria.", "It has no gap, as the valence and conduction bands overlap, by at least 0.63 eV."], "on_the_method": {"known_error": "On compounds with a large volume per atom in our tests, it missed measured formation enthalpies by 0.06 eV per atom and volumes by 1.7% on average. Its competing phases and elements may have used any of our builds. Put on one zero, their energies agreed within 0.13 meV per atom in nine of ten, but about one magnetic run in fifty ended in another state."}}, "run_times": {"relaxation_and_ground_state": ["The learned potential PET-OMat, first guess at the structure, which DFT may not use (12 atoms): 8 s on 4 vCPUs (Intel Xeon).", "r²SCAN+rVV10 single point, 2 runs (12 atoms, spin-polarised): 18 s (32 k-points) and 64 s (288 k-points) on 4 vCPUs.", "r²SCAN+rVV10 single point, 13 runs (spin-polarised): from 10 s (12 atoms, 147 k-points, light settings) to 85 s (48 atoms, 72 k-points) on 16 vCPUs, summing to 6.6 min.", "r²SCAN+rVV10 relaxation (12 atoms, 128 k-points, spin-polarised, 5 steps): 56 s on 4 vCPUs (Intel Xeon 6975P-C).", "r²SCAN+rVV10 relaxation (24 atoms, 144 k-points, spin-polarised, 4 steps): 38 s on 16 vCPUs (AMD EPYC).", "r²SCAN+rVV10 single point with band energies, 4 runs (12 atoms, 288 k-points, spin-polarised): from 20 s (bands at 169 k-points) to 24 s (bands at 25 k-points) on 16 vCPUs, summing to 84 s.", "Together these used 2.5 vCPU-hours."]}}